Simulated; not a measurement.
{"formula": "RbYPuBr6", "space_group": "P-31c", "property": "magnetic ground state among collinear orders", "method": {"name": "r²SCAN+rVV10", "program": "dft", "known_error": "On compounds of Ce, Yb and the actinides in our tests, it told rightly whether a magnet has a net moment or is an antiferromagnet in 29 of 41, and gave moments to 30 of 43 that have no magnetic order."}, "notes": ["The moments are spins alone, and a site's is that within a sphere whose radius is about 0.4 of its atom's shortest bond.", "The values with spin–orbit coupling rest on a further run, with no atom moved and the spins started along c. All the others leave it out. A small change in an actinide's spin doesn't show that the coupling matters little.", "A partly filled 5f shell has several states in r²SCAN, and a calculation can end in one that is up to 0.1 eV per atom above the lowest, with another gap and another ranking of the magnetic orders.", "The moments on plutonium are the spins alone, without the orbital moment, which opposes the spin and is usually as large or larger. The real moments on plutonium, and their order, may be quite different, or they may vanish. With five 5f electrons plutonium's real moment is about 1 μB at most, and with six it is zero, so a larger spin here doesn't mean a larger real moment.", "r²SCAN puts the filled 5f levels of plutonium too high and the empty ones too low, so the real gap may be much wider than r²SCAN's, as it was by 1.5 to 2 eV in our tests of three dioxides.", "The ground state's two gaps alone don't show whether spin–orbit coupling has inverted the bands.", "With spin–orbit coupling a gap in r²SCAN+rVV10 is usually too narrow, unless the bands are inverted, so it needn't be nearer the real one than the gap without."], "caution": "Some of these results are doubtful; see the notes after them.", "values": {"magnetic_order": "ferromagnetic", "kind_of_order_is_decided_in_this_method": false, "net_moment_μB_per_formula_unit": 6.0, "magnetisation_T": 0.2, "site_moments_μB": {"Y": 0.06, "Pu": 5.47}, "with_spin_orbit": {"sizes_of_spin_moments_μB": {"Pu": 5.28}, "net_spin_moment_μB_per_formula_unit": 5.86}, "without_it_on_the_same_k_points": {"sizes_of_spin_moments_μB": {"Pu": 5.47}, "net_spin_moment_μB_per_formula_unit": 6.0}, "list_of_orders": [{"order": "parallel spins", "energy_meV_per_magnetic_atom": 0}, {"order": "spins opposed in none of the Pu–Pu pairs at 7.54 Å and half at 8.23 Å", "energy_meV_per_magnetic_atom": 0.1}, {"order": "spins opposed in none of the Pu–Pu pairs at 7.54 Å and all at 8.23 Å", "energy_meV_per_magnetic_atom": 0.2}, {"order": "spins opposed in 2/3 of the Pu–Pu pairs at 7.54 Å and 1/3 at 8.23 Å", "energy_meV_per_magnetic_atom": 1.2}]}, "structure": {"cell": {"a": 7.543, "c": 13.962}, "sites": [["Rb", "2b", 0, 0, 0], ["Y", "2c", "1/3", "2/3", 0.25], ["Pu", "2d", "2/3", "1/3", 0.25], ["Br", "12i", 0.0184, 0.3819, 0.132]], "relaxed_in": "r²SCAN+rVV10", "starting_structure": "a calculated one from the Alexandria database"}, "ground_state": {"method": "r²SCAN+rVV10", "program": "dft", "energy_above_hull_meV_per_atom": 38}, "notes_on_the_results": {"notes": ["By their coarse meshes of k-points, the list's energies can be several meV off.", "The magnetic order is undecided, since the lowest states are too close to rank with confidence. One of them has opposed spins and no net moment, and the values are for another. The spins lie 7.5 Å or more apart and hardly couple, so they would be paramagnetic at all but the lowest temperatures.", "This is the lowest state found from 11 collinear starts. The list's distances and energies, per Pu, are from rougher runs with fewer k-points, on the structure relaxed from parallel spins. The list leaves out further states, from +1.3 up."]}}